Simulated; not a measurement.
{"formula": "Ba3LaAu2Ga6", "space_group": "P6/mmm", "property": "relaxed structure and formation energy", "method": {"name": "r²SCAN", "program": "dft", "known_error": "On alloys and other crystals with few anions or none in our tests, it missed measured formation enthalpies by 0.05 eV per atom and volumes by 1.5% on average. Its competing phases and elements may have used any of our builds. Put on one zero, their energies agreed within 0.13 meV per atom in nine of ten, but about one magnetic run in fifty ended in another state."}, "notes": ["A learned potential took the relaxation's first steps, and DFT finished it. No distortion of lower symmetry was looked for, except any that an order of spins or orbitals brings, so the crystal may be unstable against one.", "The values with spin–orbit coupling rest on a further run, with no atom moved. All the others leave it out.", "The hull is built from a list of measured and predicted phases of these elements, in the same method. Most of those were relaxed by a learned potential and then loosely by DFT, which in a few left the potential's cell as it was.", "In our tests the cohesive energies of 22 transition metals missed by 0.4 eV per atom on average, and a compound carries its elements' errors in proportion.", "The states at the Fermi level are averaged over about 0.1 eV.", "Our list of phases has no other structure of this formula, so none was compared."], "values": {"formation_energy_eV_per_atom": -0.658, "energy_above_hull_meV_per_atom": 60, "cohesive_energy_eV_per_atom": 3.48, "band_gap_eV": 0.0, "states_at_fermi_level_per_eV_per_atom": 0.71, "unenhanced_sommerfeld_coefficient_mJ_per_K2_per_mol_of_atoms": 1.68, "density_g_per_cm3": 6.87, "volume_Å3_per_atom": 27.46, "magnetic_order": "none", "formation_energy_with_spin_orbit_eV_per_atom": -0.663, "band_gap_with_spin_orbit_eV": 0.0, "states_at_fermi_level_with_spin_orbit_per_eV_per_atom": 0.7, "dimensions_of_bonding": 3, "is_polar": false, "nearest_neighbours_Å": {"Ga–Ga": 2.48, "Au–Ga": 2.69, "La–Ga": 3.43, "Ba–Au": 3.51}, "neighbours": {"Ba": "4 Au at 3.51 Å and 8 Ga at 3.55 Å", "La": "12 Ga at 3.43 Å", "Au": "3 Ga at 2.69 Å and 6 Ba at 3.51 Å", "Ga": "2 Ga at 2.48 Å, 1 Au at 2.69 Å, 2 La at 3.43 Å and 4 Ba at 3.55 Å"}, "lowest_mixture_of_other_formulas": [{"formula": "BaAuGa", "space_group": "P2_13", "share_of_atoms": 0.5, "formation_energy_eV_per_atom": -0.738, "structure_is_from": "OQMD"}, {"formula": "BaGa2", "space_group": "P6/mmm", "share_of_atoms": 0.25, "formation_energy_eV_per_atom": -0.577, "structure_is_from": "the Materials Project"}, {"formula": "LaGa2", "space_group": "P6/mmm", "share_of_atoms": 0.25, "formation_energy_eV_per_atom": -0.819, "structure_is_from": "the Materials Project"}], "energy_above_that_mixture_meV_per_atom": 60}, "structure": {"cell": {"a": 8.954, "c": 4.747}, "sites": [["Ba", "3f", 0.5, 0, 0], ["La", "1a", 0, 0, 0], ["Au", "2d", "1/3", "2/3", 0.5], ["Ga", "6m", 0.1599, 0.3198, 0.5]], "relaxed_in": "r²SCAN", "before_relaxation": {"source": "a calculated one, made by putting other elements into a structure from the Materials Project or the Crystallography Open Database and relaxing it with the learned potential PET-OMat", "space_group": "P6/mmm", "cell": {"a": 9.028, "c": 4.762}, "sites": [["Ba", "3f", 0.5, 0, 0], ["La", "1a", 0, 0, 0], ["Au", "2d", "1/3", "2/3", 0.5], ["Ga", "6m", 0.1603, 0.3206, 0.5]]}}, "notes_on_the_results": {"notes": ["The formation energy is relative to bcc Ba, double hcp La, fcc Au and α-Ga.", "No moments survive from a start with parallel spins."]}, "run_times": {"relaxation_and_ground_state": ["The learned potential PET-MAD, first guess at the structure, which DFT may not use (12 atoms): 11 s on 4 vCPUs (AMD EPYC).", "r²SCAN single point, 4 runs (12 atoms): from 9 s (128 k-points, light settings) to 25 s (396 k-points) on 4 vCPUs (AMD EPYC), summing to 70 s.", "r²SCAN relaxation (12 atoms, 128 k-points, 5 steps): 8 s on 16 vCPUs (AMD EPYC).", "r²SCAN single point with band energies (12 atoms, 225 k-points, bands at 88 k-points): 13 s on 16 vCPUs (AMD EPYC).", "r²SCAN single point with density of states (12 atoms, 96 k-points, 768-point k-mesh for the density of states): 12 s on 16 vCPUs (AMD EPYC).", "r²SCAN+SOC single point with density of states (12 atoms, 96 k-points, 768-point k-mesh for the density of states): 33 s on 16 vCPUs (AMD EPYC).", "Together these used 23 vCPU-minutes."]}}